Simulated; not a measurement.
{"formula": "MgPd5Ga2", "space_group": "I4/mmm", "property": "plasma frequency and Fermi velocity", "method": {"name": "r²SCAN", "program": "The DFT code and BoltzTraP2 26.3.1", "known_error": "In our tests on 28 metals, its plasma frequencies missed the measured ones by 13% in the median and were mostly too high, most of all in the magnets Fe and FeSn, at 1.7 and 2.6 times the measured."}, "notes": ["BoltzTraP2 interpolated the bands from 8125 irreducible k-points. The sums over the Fermi surface are at 300 K, without spin–orbit coupling. The plasma frequency is Drude's, unscreened. All electrons are taken to have one mean free path λ, which isn't calculated. Correlations that make electrons heavier are left out."], "structure": {"cell": {"a": 5.713, "c": 7.252}, "sites": [["Mg", "2a", 0, 0, 0], ["Pd", "2b", 0, 0, 0.5], ["Pd", "8f", 0.25, 0.25, 0.25], ["Ga", "4c", 0, 0.5, 0]], "relaxed_in": "r²SCAN", "starting_structure": "a calculated one from the Alexandria database"}, "values": {"plasma_frequency_eV": 2.97, "rms_fermi_velocity_1e5_m_per_s": 5.13, "resistivity_times_mean_free_path_1e-16_ohm_m2": 30.4, "lowest_plasma_frequency_eV": 2.61, "highest_plasma_frequency_eV": 3.58, "resistivity_times_mean_free_path_along_best_axis_1e-16_ohm_m2": 22.5, "resistivity_times_mean_free_path_along_worst_axis_1e-16_ohm_m2": 36.9}, "ground_state": {"method": "r²SCAN", "program": "dft", "energy_above_hull_meV_per_atom": 77, "magnetic_order": "none"}, "notes_on_the_results": {"notes": ["The plasma frequency is 2.61 eV in the ab plane and 3.58 along c, with a root mean square of 2.97. On their own k-mesh, these sums have 0.19 states per eV and atom at the Fermi level.", "The resistivity times λ is 36.9 × 10⁻¹⁶ Ω m² in the ab plane and 22.5 along c, with a harmonic mean of 30.4."]}, "run_times": {"this_property": ["r²SCAN single point with band energies, 2 runs (8 atoms, 384 k-points): 11 s (bands at 75 k-points) and 16 s (bands at 163 k-points) on 4 vCPUs (AMD EPYC).", "r²SCAN single point with band energies, 16 runs (8 atoms, 384 k-points): from 10 s (bands at 320 k-points) to 22 s (bands at 1,355 k-points) on 16 vCPUs, summing to 4.3 min.", "BoltzTraP2, band interpolation and Boltzmann transport, 5 runs (8 atoms, 6 bands): from 6 s (163 irreducible k-points) to 92 s (2,844 irreducible k-points) on 4 vCPUs (AMD EPYC), summing to 2.1 min.", "BoltzTraP2, band interpolation and Boltzmann transport (8 atoms, 6 bands, 8,125 irreducible k-points): 5.7 min on 32 vCPUs (AMD EPYC).", "Together these used 4.3 vCPU-hours."]}}